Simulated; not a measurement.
{"formula": "Cs4PbCd3Cl12", "space_group": "Im-3m", "property": "effective masses", "method": {"name": "r²SCAN+rVV10 without spin–orbit coupling or phonons, as the bare bands' conductivity masses, averaged over each edge's carriers at 300 K", "program": "The DFT code and BoltzTraP2 26.3.1", "known_error": "Without spin–orbit coupling, masses in compounds of Tl, Pb, Bi, Po or At can be far off, and in our tests on two lead chalcogenides were about four times the measured ones or more."}, "notes": ["The distance to the next band is the least at one k-point, among the states within 0.1 eV of the edge.", "Spin–orbit coupling on its heavy atoms can change the masses markedly.", "The calculated cell is nearly 4 copies of a smaller one. That folds the bands, so the next band can be the same one, brought from another wavevector.", "The remaining notes are on the crystal's structure and ground state.", "Without spin–orbit coupling, the gap in r²SCAN+rVV10 of a halide of Tl or Pb is typically about 10% too narrow.", "With spin–orbit coupling a gap in r²SCAN+rVV10 is usually too narrow, so it needn't be nearer the real one than the gap without."], "structure": {"cell": {"a": 10.634}, "sites": [["Cs", "8c", 0.25, 0.25, 0.25], ["Pb", "2a", 0, 0, 0], ["Cd", "6b", 0, 0.5, 0.5], ["Cl", "12d", 0.25, 0, 0.5], ["Cl", "12e", 0.2613, 0, 0]], "relaxed_in": "r²SCAN+rVV10", "starting_structure": "a calculated one from the Alexandria database"}, "values": {"electron_mass_mₑ": 0.79, "electron_density_of_states_mass_mₑ": 2.9, "effective_density_of_conduction_states_at_300_K_per_cm3": 1.2e+20, "distance_to_the_next_conduction_band_eV": 0.58, "hole_mass_mₑ": 0.59, "hole_density_of_states_mass_mₑ": 0.58, "effective_density_of_valence_states_at_300_K_per_cm3": 1.1e+19, "distance_to_the_next_valence_band_eV": 0.93}, "ground_state": {"method": "r²SCAN+rVV10", "program": "dft", "energy_above_hull_meV_per_atom": 8, "magnetic_order": "none"}, "run_times": {"this_property": ["r²SCAN+rVV10 single point with band energies, 6 runs (20 atoms, 3×3×3 k-mesh): from 11 s (bands at 10 k-points) to 44 s (bands at 320 k-points) on 16 vCPUs, summing to 2.6 min.", "BoltzTraP2, band interpolation and Boltzmann transport (20 atoms, 4 bands, 303 irreducible k-points): 4 s on 4 vCPUs (Intel Xeon).", "Together these used 42 vCPU-minutes."]}}